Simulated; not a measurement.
{"formula": "Nb4V2Ga3N3", "space_group": "C2/c", "property": "Bader charges", "method": {"name": "r²SCAN, with Bader's analysis of the density", "program": "our DFT code", "known_error": "In our tests on over 100 crystals, our DFT code's and VASP's mean charges of an element differed by 0.01 e in the median, and by about 0.3 e at most, in perchlorates, where our DFT code's match a calculation with all the electrons."}, "notes": ["A Bader charge is not an oxidation state: in a salt it's usually smaller, and in an alloy it also counts how the atoms share the space.", "Our own script averages the atoms' charges, and gives any maximum of the density on a bond between two like atoms of a non-metal or metalloid to those atoms.", "Electrons between the atoms, as in an electride, count as an atom's unless the density has a maximum there.", "The remaining notes are on the crystal's structure and ground state.", "r²SCAN can give a metal moments that are too large, or that the real one lacks, and can choose the wrong order."], "values": {"mean_charges_e": {"Nb": 1.25, "V": 1.15, "Ga": -0.68, "N": -1.75}, "mean_basin_volumes_Å3": {"Nb": 13.8, "V": 10.0, "Ga": 18.3, "N": 10.0}}, "structure": {"cell": {"a": 9.155, "b": 5.281, "c": 13.577, "beta": 102.9}, "sites": [["Nb", "8f", 0.1136, 0.0839, 0.0919], ["Nb", "8f", 0.2194, 0.0838, 0.4081], ["V", "8f", 0.0556, 0.416, 0.9162], ["Ga", "4e", 0, 0.888, 0.25], ["Ga", "8f", 0.1523, 0.431, 0.2497], ["N", "4c", 0.25, 0.25, 0], ["N", "8f", 0.0803, 0.2591, 0.5001]], "relaxed_in": "r²SCAN", "starting_structure": "a calculated one from the Open Quantum Materials Database"}, "ground_state": {"method": "r²SCAN", "program": "our DFT code", "energy_above_hull_meV_per_atom": 99, "magnetic_order": "antiferromagnetic"}, "run_times": {"this_property": ["Our DFT code, r²SCAN single point with Bader charges (48 atoms, 160 k-points, spin-polarised): 12 min on 16 vCPUs (Intel Xeon)."]}}